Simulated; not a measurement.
{"formula": "BaSr2CoO5", "space_group": "I4/mcm", "property": "lattice thermal conductivity", "of": {"temperature_K": 300}, "method": {"name": "the phonons' Boltzmann equation with three-phonon, four-phonon and isotope scattering but none by spins, and wave-like tunnelling between branches, on forces from r²SCAN+U", "program": "The DFT code, phono3py 4.13 and FourPhonon 1.3, with our own scripts for the force constants", "known_error": "In our test of r²SCAN near 300 K on 44 crystals that are bonded in three dimensions, it lay typically 13% above single crystals' measured values and 50% above polycrystals', and one in ten was off by a factor of 2. None of those was a metal or a magnet, or held hydrogen."}, "notes": ["Ba and Sr are ordered here on sites with like surroundings, over which a real sample may mix them at random. The conductivity is the ordered model's. Scattering by disorder is left out, so the disordered alloy's may be several times lower, above all where it mixes unlike masses.", "The conductivity is a mean over directions, for the perfect lattice as it is at 0 K, whether or not that survives to this temperature.", "The force constants were fitted to the forces in 34 randomly displaced supercells, with Born charges found by perturbation theory with PBEsol+U, on the crystal as relaxed in that, with a U of 3.32 eV on Co.", "The forces are those of the antiferromagnetic state that was calculated, at 0 K. Heat that the spins carry is left out, and so is their scattering of phonons. That scattering would lower the lattice's part, above all where the spins are disordered. In our test at 300 K, MnF₂, MnO and MnTe, and NiO and Fe₂O₃ with a U, came out at 0.7 to 1.4 times their measured conductivities, but Cr₂O₃ at 3.4 times.", "The strongest bonds set the cubic forces' share, which says little of a loosely held atom.", "The carriers' medians are weighted by the heat that each mode carries, and that of the free path needn't be the product of the other two. These medians follow whichever modes still carry the heat, so more scattering can raise them.", "Branches are counted from the lowest at each wavevector.", "The phonons' mesh has 490 wavevectors, and a listed mode's share of the heat is that of all its equivalent wavevectors together. The modes nearest Γ also stand for the longer waves that the mesh misses, so their shares, and those of the lowest frequencies, depend on the mesh.", "Tunnelling between branches is in the conductivity, and is left out of the shares of the heat and of the medians.", "The heat capacity and the diffusivity too are the vibrations' alone.", "Wavevectors q are in the reciprocal axes of the conventional cell.", "The remaining notes are on the crystal's structure and ground state.", "In our tests on oxides, the gap in r²SCAN with a U missed measured ones by 0.5 eV on average, and was about as often too wide as too narrow.", "r²SCAN+U can choose the wrong magnetic order, or give one to a crystal that really has none."], "structure": {"cell": {"a": 6.99, "c": 11.319}, "sites": [["Ba", "4a", 0, 0, 0.25], ["Sr", "8h", 0.1769, 0.6769, 0], ["Co", "4b", 0, 0.5, 0.25], ["O", "4c", 0, 0, 0], ["O", "16l", 0.1397, 0.6397, 0.3506]], "relaxed_in": "r²SCAN+U (U = 2.3 eV on Co)", "starting_structure": "a calculated one from the Alexandria database"}, "values": {"conductivity_W_per_m_K": 2.1, "conductivity_by_axis_W_per_m_K": {"a": 2.0, "b": 2.0, "c": 2.1}, "isotopically_pure_conductivity_W_per_m_K": 2.1, "conductivity_in_100_nm_grains_W_per_m_K": 1.8, "conductivity_by_axis_within_one_100_nm_grain_W_per_m_K": {"a": 1.7, "b": 1.7, "c": 1.8}, "frequency_below_which_heat_is_carried_in_100_nm_grains_cm-1": {"50%": 66, "90%": 273}, "percent_of_heat_by_the_lowest_three_branches_in_100_nm_grains": 58, "lattice_thermal_diffusivity_mm2_per_s": 0.9, "isochoric_heat_capacity_MJ_per_m3_K": 2.29, "heat_carriers": {"median_free_path_nm": 11, "median_speed_km_per_s": 2.6, "median_lifetime_ps": 3.7, "percent_of_heat_capacity_that_carries_half_the_heat": 0.99}, "frequency_below_which_heat_is_carried_cm-1": {"50%": 57, "90%": 244}, "percent_of_heat_by_frequency_cm-1": {"0 to 50": 45, "50 to 100": 25, "100 to 150": 12, "150 to 200": 5, "200 to 250": 4, "250 to 300": 3, "300 to 350": 4, "over 350": 2}, "percent_of_heat_by_branch": {"1": 24, "2": 20, "3": 22, "4": 2, "5": 1, "6": 1, "7 to 54": 31}, "modes_that_carry_the_most_heat": [{"branch": 3, "at": "q = (1/7, 0, 0)", "equivalent_wavevectors": 4, "frequency_cm-1": 35, "speed_km_per_s": 5.0, "lifetime_ps": 15, "percent_of_heat": 5.6}, {"branch": 3, "at": "q = (1/7, 0, 1/5)", "equivalent_wavevectors": 8, "frequency_cm-1": 48, "speed_km_per_s": 4.9, "lifetime_ps": 6.4, "percent_of_heat": 3.6}, {"branch": 3, "at": "q = (0, 0, 1/5)", "equivalent_wavevectors": 2, "frequency_cm-1": 31, "speed_km_per_s": 5.1, "lifetime_ps": 21, "percent_of_heat": 3.3}, {"branch": 1, "at": "q = (1/7, 0, 1/5)", "equivalent_wavevectors": 8, "frequency_cm-1": 26, "speed_km_per_s": 2.8, "lifetime_ps": 17, "percent_of_heat": 3.1}, {"branch": 1, "at": "q = (1/7, 0, 0)", "equivalent_wavevectors": 4, "frequency_cm-1": 20, "speed_km_per_s": 2.8, "lifetime_ps": 23, "percent_of_heat": 2.8}, {"branch": 2, "at": "q = (1/7, 0, 1/5)", "equivalent_wavevectors": 8, "frequency_cm-1": 27, "speed_km_per_s": 3.0, "lifetime_ps": 12, "percent_of_heat": 2.7}, {"branch": 2, "at": "q = (1/7, 0, 0)", "equivalent_wavevectors": 4, "frequency_cm-1": 22, "speed_km_per_s": 3.1, "lifetime_ps": 17, "percent_of_heat": 2.6}, {"branch": 3, "at": "q = (1/7, 1/7, 1/5)", "equivalent_wavevectors": 8, "frequency_cm-1": 58, "speed_km_per_s": 4.5, "lifetime_ps": 4.9, "percent_of_heat": 2.2}], "heat_capacity_weighted_anharmonic_linewidth_percent_of_frequency": 3.3, "cubic_forces_at_classical_thermal_displacements_percent_of_harmonic": 19, "four_phonon_percent_of_heat_carrying_phonons_scattering": 13, "tunnelling_percent_of_conductivity": 23}, "ground_state": {"method": "r²SCAN+U", "program": "dft", "energy_above_hull_meV_per_atom": 0, "magnetic_order": "antiferromagnetic"}, "notes_on_the_results": {"notes": ["The conductivity would be 15% higher without four-phonon scattering, and unchanged in the relaxation-time approximation.", "Our own correction for the longest sound waves, which phono3py's mesh samples poorly, gives 11% of the conductivity.", "The grains' walls are taken to scatter every phonon. The conductivity in grains includes 0.46 W/(m K) of tunnelling, which was calculated again with the walls' scattering added to the modes' widths. The values by axis within one grain include tunnelling.", "Tunnelling isn't calculated again for the mean values without four-phonon scattering and with one isotope of each element, but is held at 0.46 W/(m K).", "By the fitted force constants, the lowest optical mode at Γ is 71 cm⁻¹, moving the atoms mostly along c, with 81% of its kinetic energy on Ba and 19% on Sr; and the lowest mode of the waves that double the cell, at q = (1/2, 0, 1/2), is 66 cm⁻¹, with 61% of its kinetic energy on Ba and 29% on Sr. A mode can be low because its atoms are heavy, so these shares needn't show which atom is held most loosely.", "A separate calculation of its harmonic spectrum, by frozen waves, found no imaginary mode at its own wavevectors."]}, "run_times": {"this_property": ["Drawing of randomly displaced supercells: 2 s on 4 vCPUs (Intel Xeon).", "r²SCAN+U single point, 38 runs (spin-polarised): from 44 s (108 atoms, 4 k-points) to 6.7 min (180 atoms, 6 k-points) on 16 vCPUs, summing to 88 min.", "PBEsol+U single point, 2 runs (36 atoms, 16 k-points, spin-polarised): 21 to 23 s each on 4 vCPUs (AMD EPYC).", "PBEsol+U single point, 2 runs (36 atoms, spin-polarised): 18 s (72 k-points) and 25 s (128 k-points) on 16 vCPUs (AMD EPYC).", "PBEsol+U search for the lowest filling of the orbitals (36 atoms, 8 k-points, spin-polarised, light settings): 14 s on 4 vCPUs (AMD EPYC).", "PBEsol+U relaxation (36 atoms, 36 k-points, spin-polarised, 6 steps): 20 s on 16 vCPUs (AMD EPYC).", "PBEsol+U single point with band energies, 2 runs (36 atoms, 72 k-points, spin-polarised): 22 s (bands at 3 k-points) and 35 s (bands at 45 k-points) on 16 vCPUs (AMD EPYC).", "PBEsol+U DFPT permittivity and Born charges with their ground state (36 atoms, 72 k-points, 144-point k-mesh for the density and further k-points of its own for the field's response, spin-polarised): 3.1 min on 32 vCPUs (AMD EPYC).", "phono3py and FourPhonon, phonon Boltzmann transport with three-phonon scattering and randomly sampled four-phonon processes, after a fit of force constants to given forces (18 atoms, 490 three-phonon q-points): 3.6 min on 16 vCPUs (AMD EPYC).", "Together these used 27 vCPU-hours."]}}